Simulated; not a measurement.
{"formula": "RbNaFe2Cl6", "space_group": "C2/c", "property": "relaxed structure and formation energy", "method": {"name": "r²SCAN+U+rVV10 (U = 2.5 eV on Fe)", "program": "dft", "known_error": "On oxides and halides with a U in our tests, it missed measured formation enthalpies by 0.03 eV per atom and volumes by 2% on average. Its competing phases and elements may have used any of our builds. Put on one zero, their energies agreed within 0.13 meV per atom in nine of ten, but about one magnetic run in fifty ended in another state."}, "notes": ["A learned potential took the relaxation's first steps, and DFT finished it. No distortion of lower symmetry was looked for, except any that an order of spins or orbitals brings, so the crystal may be unstable against one.", "The hull is built from a list of measured and predicted phases of these elements, in the same method. Most of those were relaxed by a learned potential and then loosely by DFT, which in a few left the potential's cell as it was.", "The energies of the metals with a U, and of O₂, F₂ and Cl₂, each have a shift that is fitted to measured formation enthalpies.", "A label such as Cl1 counts that element's sites, in the structure's order.", "The formation energy is relative to bcc Rb, bcc Na, Fe's fitted energy and Cl₂'s fitted energy.", "Our list of phases has no other structure of this formula, so none was compared.", "In our tests on five chlorides and bromides, the gap in r²SCAN with a U was up to 1.5 eV too narrow.", "r²SCAN+U+rVV10 can choose the wrong magnetic order, or give one to a crystal that really has none."], "caution": "Some of these results are doubtful; see the notes after them.", "structure": {"cell": {"a": 13.426, "b": 11.569, "c": 7.102, "beta": 103.19}, "sites": [["Rb", "4e", 0, 0.1765, 0.25], ["Na", "4e", 0, 0.5943, 0.25], ["Fe", "8f", 0.2218, 0.1001, 0.7497], ["Cl", "8f", 0.1066, 0.412, 0.13], ["Cl", "8f", 0.144, 0.0344, 0.0045], ["Cl", "8f", 0.1511, 0.2739, 0.6477]], "relaxed_in": "r²SCAN+U+rVV10 (U = 2.5 eV on Fe)", "before_relaxation": {"source": "a calculated one from the Alexandria database", "space_group": "C2/c", "cell": {"a": 13.427, "b": 12.336, "c": 7.278, "beta": 105.72}, "sites": [["Rb", "4e", 0, 0.1896, 0.25], ["Na", "4e", 0, 0.5948, 0.25], ["Fe", "8f", 0.2133, 0.0893, 0.7733], ["Cl", "8f", 0.1113, 0.4183, 0.1393], ["Cl", "8f", 0.1427, 0.0269, 0.0153], ["Cl", "8f", 0.1471, 0.2552, 0.6806]]}}, "values": {"formation_energy_eV_per_atom": -1.569, "energy_above_hull_meV_per_atom": 55, "band_gap_eV": 3.09, "gap_is_direct": true, "least_direct_gap_eV": 3.09, "density_g_per_cm3": 2.68, "volume_Å3_per_atom": 26.85, "magnetic_order": "antiferromagnetic", "kind_of_order_is_decided_in_this_method": true, "net_moment_μB_per_formula_unit": 0.0, "dimensions_of_bonding": 3, "is_polar": false, "nearest_neighbours_Å": {"Fe–Cl": 2.27, "Na–Cl": 2.75, "Rb–Cl": 3.28}, "neighbours": {"Rb": "8 Cl (4 at 3.28, 2 at 3.32 and 2 at 3.37 Å)", "Na": "6 Cl (2 at 2.75, 2 at 2.76 and 2 at 2.79 Å) [NaCl₆ octahedron, angles 82 to 113°]", "Fe": "4 Cl (2 at 2.27, 1 at 2.39 and 1 at 2.41 Å) [FeCl₄ tetrahedron, angles 99 to 119°]", "Cl1": "1 Fe at 2.27 Å, 2 Na at 2.75 and 2.79 Å and 1 Rb at 3.28 Å", "Cl2": "2 Fe at 2.39 and 2.41 Å (124° apart) and 2 Rb at 3.32 and 3.37 Å", "Cl3": "1 Fe at 2.27 Å, 1 Na at 2.76 Å and 1 Rb at 3.28 Å"}, "lowest_mixture_of_other_formulas": [{"formula": "RbFeCl3", "space_group": "C2/c", "share_of_atoms": 0.5, "formation_energy_eV_per_atom": -1.681, "structure_is_from": "the Materials Project"}, {"formula": "FeCl2", "space_group": "C2/m", "share_of_atoms": 0.3, "formation_energy_eV_per_atom": -1.217, "structure_is_from": "the Materials Project"}, {"formula": "NaCl", "space_group": "Fm-3m", "share_of_atoms": 0.2, "formation_energy_eV_per_atom": -2.091, "structure_is_from": "the Materials Project"}], "energy_above_that_mixture_meV_per_atom": 55}, "notes_on_the_results": {"notes": ["Through its 6 Cl, Na shares edges with 2 Na, and corners with 6 Fe. Through its 4 Cl, Fe shares corners with 3 Na and 2 Fe (Fe–Cl–Fe 124°). That count leaves out Rb.", "Occupations of the d shells' natural orbitals, out of 1 for each spin, with U = 2.5 eV on Fe: Fe, majority 1.00 × 3, 0.99 × 2 and minority 0.99, 0.10 × 2, 0.06, 0.04.", "The electrons with a U may settle in several states, and this is the lowest that a search found in this cell.", "The band gap is direct, at a point near k = (0, 0.53, 0). The valence bands are as high at the zone-boundary point k = (0, 0, 0.5), to within 0.01 eV. The conduction bands are as low at the zone-boundary point k = (1, 0, 0), to within 0.01 eV. Here k is in the reciprocal axes of the conventional cell."]}, "run_times": {"relaxation_and_ground_state": ["The learned potential PET-OMat, first guess at the structure, which DFT may not use (20 atoms): 9 s on 4 vCPUs (AMD EPYC).", "r²SCAN+U+rVV10 single point, 13 runs (spin-polarised): from 6 s (20 atoms, 16 k-points, light settings) to 65 s (20 atoms, 90 k-points) on 16 vCPUs, summing to 4.7 min.", "r²SCAN+U+rVV10 single point, 6 runs (20 atoms, 12 k-points, light settings): from 20 s to 49 s (both of those: spin-polarised) on 4 vCPUs (Intel Xeon), summing to 3.9 min.", "r²SCAN+U+rVV10 search for the lowest filling of the orbitals, 2 runs (20 atoms, 9 k-points, spin-polarised, light settings): 67 s to 6.6 min each on 4 vCPUs (Intel Xeon).", "r²SCAN+U+rVV10 relaxation, 2 runs (20 atoms, spin-polarised): 28 s (24 k-points, 2 steps) and 32 s (18 k-points, 7 steps) on 16 vCPUs (Intel Xeon).", "r²SCAN+U+rVV10 single point with band energies, 2 runs (20 atoms, 90 k-points, spin-polarised): 76 s (bands at 37 k-points) and 1.8 min (bands at 57 k-points) on 16 vCPUs (Intel Xeon).", "Together these used 3.1 vCPU-hours."]}}